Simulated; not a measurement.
{"formula": "Tl5BiS4", "space_group": "C2/m", "property": "relaxed structure and formation energy", "method": {"name": "r²SCAN+rVV10", "program": "dft"}, "notes": ["A learned potential took the relaxation's first steps, and DFT finished it. No distortion of lower symmetry was looked for, except any that an order of spins or orbitals brings, so the crystal may be unstable against one.", "The values with spin–orbit coupling rest on a further run, with no atom moved. All the others leave it out. In our tests on four compounds of Pb, formation energies lay 0.12 eV per atom below measured enthalpies on average without the coupling, and 0.03 below with it.", "The hull is built from a list of measured and predicted phases of these elements, in the same method. Most of those were relaxed by a learned potential and then loosely by DFT, which in a few left the potential's cell as it was.", "Without spin–orbit coupling, which lowers free atoms of Tl, Pb, Bi and Po, the cohesive energy is too high.", "A label such as Tl1 counts that element's sites, in the structure's order.", "The formation energy is relative to hcp Tl, rhombohedral Bi and orthorhombic S₈.", "Our list of phases has no other structure of this formula, so none was compared.", "Without spin–orbit coupling, the gap in r²SCAN+rVV10 of a compound of Pb, Bi or Po can be far wider than the real one, as it is in PbTe and Bi₂Te₃.", "With spin–orbit coupling a gap in r²SCAN+rVV10 is usually too narrow, so it needn't be nearer the real one than the gap without."], "caution": "Some of these results are doubtful; see the notes after them.", "structure": {"cell": {"a": 17.992, "b": 4.122, "c": 8.269, "beta": 111.9}, "sites": [["Tl", "2a", 0, 0, 0], ["Tl", "4i", 0.3014, 0, 0.1897], ["Tl", "4i", 0.3459, 0, 0.7121], ["Bi", "2c", 0, 0, 0.5], ["S", "4i", 0.1619, 0, 0.5354], ["S", "4i", 0.4664, 0, 0.2477]], "relaxed_in": "r²SCAN+rVV10", "before_relaxation": {"source": "a calculated one from the Alexandria database", "space_group": "C2/m", "cell": {"a": 18.51, "b": 4.164, "c": 8.454, "beta": 109.09}, "sites": [["Tl", "2a", 0, 0, 0], ["Tl", "4i", 0.3126, 0, 0.1912], ["Tl", "4i", 0.3424, 0, 0.6963], ["Bi", "2c", 0, 0, 0.5], ["S", "4i", 0.1594, 0, 0.5442], ["S", "4i", 0.4759, 0, 0.2567]]}}, "values": {"formation_energy_eV_per_atom": -0.436, "energy_above_hull_meV_per_atom": 22, "cohesive_energy_eV_per_atom": 3.1, "band_gap_eV": 0.65, "gap_is_direct": false, "least_direct_gap_eV": 0.79, "density_g_per_cm3": 7.93, "volume_Å3_per_atom": 28.45, "magnetic_order": "none", "formation_energy_with_spin_orbit_eV_per_atom": -0.346, "band_gap_with_spin_orbit_eV": 0.49, "least_direct_gap_with_spin_orbit_eV": 0.55, "dimensions_of_bonding": 3, "is_polar": false, "nearest_neighbours_Å": {"Bi–S": 2.82, "Tl–S": 2.82}, "neighbours": {"Tl1": "4 S at 3.12 Å and 4 Tl at 3.56 Å", "Tl2": "3 S (1 at 2.82 and 2 at 2.96 Å) and 4 Tl (2 at 3.63 and 2 at 3.68 Å)", "Tl3": "4 S (2 at 2.87, 1 at 3.08 and 1 at 3.27 Å) and 4 Tl (2 at 3.56 and 2 at 3.68 Å)", "Bi": "6 S (2 at 2.82 and 4 at 2.83 Å) [BiS₆ octahedron, angles 87 to 93°]", "S1": "1 Bi at 2.82 Å and 5 Tl (2 at 2.87, 2 at 2.96 and 1 at 3.08 Å)", "S2": "4 Tl (1 at 2.82, 2 at 3.12 and 1 at 3.27 Å) and 2 Bi at 2.83 Å"}, "lowest_mixture_of_other_formulas": [{"formula": "Tl4Bi2S5", "space_group": "Pnma", "share_of_atoms": 0.55, "formation_energy_eV_per_atom": -0.49, "structure_is_from": "the Materials Project"}, {"formula": "Tl2S", "space_group": "P3", "share_of_atoms": 0.45, "formation_energy_eV_per_atom": -0.418, "structure_is_from": "the Materials Project"}], "energy_above_that_mixture_meV_per_atom": 22}, "notes_on_the_results": {"notes": ["With a gap as narrow as this crystal's, r²SCAN+rVV10 can put the wrong valley lowest, as it does in Ge.", "Through its 4 S, Tl1 shares edges with 2 Tl and 2 Bi, and corners with 8 Tl (Tl–S–Tl 68 to 110°) and 4 Bi. Through its 3 S, Tl2 shares edges with 1 Tl and 2 Bi, and corners with 9 Tl (Tl–S–Tl 75 to 176°). Through its 4 S, Tl3 shares edges with 3 Tl and 2 Bi, and corners with 9 Tl (Tl–S–Tl 68 to 176°) and 1 Bi. Through its 6 S, Bi shares edges with 10 Tl and 2 Bi, and corners with 6 Tl.", "No moments survive from a start with parallel spins.", "The band gap is indirect, from the zone-boundary point k = (1, 0, 0) to a point near k = (0.6, 0.43, −0.16). The least direct gap lies at the zone-boundary point k = (0.5, 0.5, 0). Here k is in the reciprocal axes of the conventional cell.", "Spin–orbit coupling changes the gap by at most a third, and on average narrows the direct gaps by under a third of the least one, so the bands are taken not to be inverted by it."], "on_the_method": {"known_error": "On compounds with a large volume per atom in our tests, it missed measured formation enthalpies by 0.06 eV per atom and volumes by 1.7% on average. Its competing phases and elements may have used any of our builds. Put on one zero, their energies agreed within 0.13 meV per atom in nine of ten, but about one magnetic run in fifty ended in another state."}}, "run_times": {"relaxation_and_ground_state": ["The learned potential PET-MAD, first guess at the structure, which DFT may not use (10 atoms): 22 s on 4 vCPUs (Intel Xeon).", "r²SCAN+rVV10 single point, 2 runs (10 atoms): 11 s (48 k-points) and 18 s (36 k-points, spin-polarised) on 4 vCPUs (Intel Xeon).", "r²SCAN+rVV10 relaxation, 2 runs (10 atoms): 5 s (135 k-points, 2 steps) and 9 s (64 k-points, 8 steps) on 16 vCPUs (AMD EPYC).", "r²SCAN+rVV10 single point with band energies, 2 runs (10 atoms, 80 k-points): 5 s (bands at 65 k-points) and 9 s (bands at 158 k-points) on 16 vCPUs (AMD EPYC).", "r²SCAN+rVV10 single point with band energies (10 atoms, 80 k-points, bands at 15 k-points): 16 s on 4 vCPUs (Intel Xeon).", "r²SCAN+rVV10+SOC single point with band energies, 2 runs (10 atoms, 48 k-points): 15 s (bands at 10 k-points) and 23 s (with a search for the band edges over many further k-points) on 16 vCPUs (Intel Xeon).", "Together these used 22 vCPU-minutes."]}}